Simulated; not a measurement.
{"material": "amorphous Sb₃₇Ge₃₂Te₃₁", "family": "selector and phase-change alloys", "design": {"base": "Ge", "second": "Sb", "second_percent": 37, "third": "Te", "third_percent": 31, "fourth": null, "fourth_percent": 0}, "nominal_atomic_percent": {"Ge": 32.0, "Sb": 37.0, "Te": 31.0}, "method": "A learned potential (a NEP) cooled 6 melts of about 100 atoms (starting temperature 1200 K) at 0.7 K/ps, under 0.3 GPa, and another, PET-MAD, annealed them. r²SCAN+rVV10 then relaxed each glass's atoms and volume at 0 K. The melts were cooled under a load, which was chosen to bring six trial glasses near their measured densities. So fast a quench leaves more disorder than a real glass has, and the composition may really crystallise or unmix. The cells were relaxed in r²SCAN+rVV10 at one k-point, without spin, first by VASP and then more tightly by our DFT code, which moved a cell's atoms by up to 0.45 Å. The density, the neighbours, the spectrum and HSE06's levels are our DFT code's, of the cells as it left them. The moduli, the formation energy and any dielectric constant are VASP's, of the cells as VASP had left them. A cell counts as relaxed if no force is over 0.15 eV/Å. A learned potential proposes how the ions follow a strain or a field, and directions in which it slides are pinned. That can leave one cell's modulus a fifth too high. The moduli are Voigt's averages, an upper bound. Neighbours are counted within 0.4 Å of the sum of their covalent radii but not across four-membered rings, and their means are over the atoms. The mean bond length averages each kind of bond's median. The formation energy is from the elements' crystals and molecules, whose runs had their own cutoff and k-meshes, with no correction. The electrons' responses are plain r²SCAN's. The spectrum is our DFT code's, of independent electrons on a 2×2×2 mesh, with the empty bands raised by HSE06's shift. Tauc's line is fitted where α is 100,000 to 400,000 per cm. The index is at 1550 nm, from that spectrum alone. The index leaves out the defects' absorption, below the Tauc gap or under 0.25 eV in r²SCAN. A nearly gapless cell's index can be a fifth from the others'. The gap between a cell's HSE06 levels is left out where its gap at Γ in r²SCAN+rVV10 is under 0.25 eV, as such a cell may have a lower state with spin. In plain r²SCAN the mean gap of the cells whose HSE06 gaps are given is 0.33 eV at Γ, but 0.06 eV on the spectrum's mesh, so a gap at Γ can overstate a cell's band gap.", "check_against_measurements": {"summary": "Against measurements on chalcogenide films and glasses, this method's mean error, and its root-mean-square error in a change, were: density 3% low and 4% (32 cases, and 1 with no value); Young's modulus 14% low and 20% (32 cases); index 7% high and 11% (18 cases); dielectric constant κ 4% high and 24% (8 cases, and 2 with no value); Tauc gap 22% low and 29% (27 cases). Over amorphous materials of all sorts, they were 1% high and 2% for 50 bond lengths, and 1% high and 13% for 53 coordination numbers. Between like materials the Tauc gap did no better than predicting no change. There were too few cases to judge dielectric constant κ. No formation energy or thermal conductivity was compared. The check didn't have our DFT code's relaxation, spectra and levels, so the errors with those are untested.", "properties": {"density": {"bar": "met", "least_change_taken_as_resolved": "10%"}, "Young's modulus": {"bar": "missed, with an error in a change of 20%, against a bar of 13% and 44% for predicting no change", "least_change_taken_as_resolved": "22%"}, "refractive index": {"bar": "missed, with an error in a change of 11%, against a bar of 3.5% and 22% for predicting no change", "least_change_taken_as_resolved": "13%"}, "mean bond length": {"bar": "missed, with an error in a change of 2.7% among films, against a bar of 2% and 22% for predicting no change", "least_change_taken_as_resolved": "4%"}, "mean coordination number": {"bar": "missed, with an error in a change of 13% (15% among films), against a bar of 10% and 69% for predicting no change", "least_change_taken_as_resolved": "17%"}}, "failed": {"Tauc gap, between like materials": "an error in a change of 29%, against a bar of 9% and 24% for predicting no change"}}, "density_g_per_cm3": {"mean": 5.761, "standard_error": 0.02, "cells": 6}, "youngs_modulus_gpa": null, "refractive_index": {"mean": 5.266, "standard_error": 0.083, "cells": 6}, "tauc_gap_ev": {"mean": 0.317, "standard_error": 0.059, "cells": 6}, "mean_coordination": {"mean": 3.11, "standard_error": 0.024, "cells": 6}, "mean_bond_length_angstrom": {"mean": 2.732, "standard_error": 0.005, "cells": 6}, "formation_energy_ev_per_atom": {"mean": 0.099, "standard_error": 0.003, "cells": 6}, "reuss_lower_bound_on_youngs_modulus_gpa": null, "neighbours": {"Ge": {"Ge": {"number": 1.281, "median_distance_angstrom": 2.486}, "Sb": {"number": 1.359, "median_distance_angstrom": 2.7}, "Te": {"number": 1.188, "median_distance_angstrom": 2.671}}, "Sb": {"Ge": {"number": 1.176, "median_distance_angstrom": 2.7}, "Sb": {"number": 1.189, "median_distance_angstrom": 2.902}, "Te": {"number": 0.851, "median_distance_angstrom": 2.893}}, "Te": {"Ge": {"number": 1.226, "median_distance_angstrom": 2.671}, "Sb": {"number": 1.016, "median_distance_angstrom": 2.893}}}, "spectrum": {"note": "Near and below the gap it includes the defect states that so fast a quench leaves. There one cell's transition can dominate, and so coarse a mesh can exaggerate it. Points that those lowest transitions dominate are left out.", "photon_energy_ev": [0.8, 1.3, 1.8, 2.3, 2.8, 3.3], "epsilon_2": [13.286, 16.957, 20.556, 21.509, 20.717, 18.483]}, "each_cells_hse06_gap_between_levels_at_gamma_ev": [0.39, 0.482, null, 0.601, 0.38, null], "hse06_shift_of_the_spectrum_ev": 0.205, "each_cells_refractive_index": [5.497, 5.017, 5.334, 5.032, 5.337, 5.401], "notes_on_the_results": {"why_null": "Values of youngs_modulus_gpa and reuss_lower_bound_on_youngs_modulus_gpa that aren't known to be sound are left out.", "remarks": ["Cell 1 gave no response to a field. As VASP had left it, its gap in r²SCAN is under 0.25 eV, which is too narrow for a finite field.", "Cell 2 gave no response to a field. As VASP had left it, its gap in r²SCAN is under 0.25 eV, which is too narrow for a finite field.", "Cell 3 gave no response to a field. As VASP had left it, its gap in r²SCAN is under 0.25 eV, which is too narrow for a finite field.", "Cell 4 gave no response to a field. The electrons didn't reach self-consistency.", "HSE06's highest filled and lowest empty levels at Γ may be a defect's.", "HSE06's shift is how much further apart it puts the six levels on each side of the gap, on average, than r²SCAN does.", "Tauc's line is fitted to the cells' mean r²SCAN spectrum of independent electrons, raised by HSE06's shift, where α is 100,000 to 400,000 cm⁻¹.", "The cells that have a spectrum have a mean density of 5.761 g/cm³.", "These cells' mean spectrum absorbs at the index's wavelength (α is about 100,000 cm⁻¹), so that figure is the real part."]}, "run_times": ["melt and quench on a learned NEP in LAMMPS, and an anneal on PET-MAD-S 1.6, 6 runs (97 to 103 atoms): 1,088 to 2,342 s each on 4 vCPUs (AMD EPYC).", "r²SCAN+rVV10 relaxation in our DFT code, 6 runs (97 to 103 atoms): 93 to 171 s each on 8 vCPUs (AMD EPYC).", "r²SCAN optical spectrum and HSE06 levels in our DFT code, 6 runs (97 to 103 atoms): 107 to 277 s each on 16 vCPUs (AMD EPYC, Intel Xeon)."]}